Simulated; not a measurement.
{"formula": "Ba8Bi4O17", "space_group": "Cm", "property": "electronic permittivity and Born charges", "method": {"name": "HSE06 perturbation theory, with the ions held, on the structure from r²SCAN", "program": "dft", "known_error": "In our tests of HSE06 on 19 crystals without moments, the electronic permittivity was typically 2% from the measured one, and at worst 35% too low."}, "notes": ["The indices and the reflectance, at normal incidence, hold well below the gap and above the vibrations, and the polarisability is by Clausius and Mossotti's relation. A single permittivity is a mean over directions, and the single index and the reflectance follow from the mean electronic permittivity. The principal indices are listed lowest first, and the birefringence is their spread.", "Tensors have x along a and y in the plane of a and b, and a Born tensor is that of the atom at its site's listed position, with a row for each direction of the field. An element's sites are numbered in the structure's order.", "The values leave out spin–orbit coupling.", "The remaining notes are on the crystal's structure and ground state.", "The gap in r²SCAN is typically 20 to 30% too narrow, by our tests."], "caution": "Some of these results are doubtful; see the notes after them.", "structure": {"cell": {"a": 19.806, "b": 8.801, "c": 6.284, "beta": 107.25}, "sites": [["Ba", "2a", 0, 0, 0], ["Ba", "2a", 0.3643, 0, 0.3025], ["Ba", "4b", 0.0205, 0.2381, 0.5123], ["Ba", "4b", 0.1906, 0.2364, 0.1719], ["Ba", "4b", 0.3287, 0.2563, 0.7841], ["Bi", "2a", 0.1789, 0, 0.654], ["Bi", "2a", 0.514, 0, 0.0137], ["Bi", "2a", 0.6747, 0, 0.6546], ["Bi", "2a", 0.8414, 0, 0.3322], ["O", "2a", 0.0905, 0, 0.7785], ["O", "2a", 0.1115, 0, 0.3263], ["O", "2a", 0.25, 0, 0.9777], ["O", "2a", 0.2663, 0, 0.5262], ["O", "2a", 0.459, 0, 0.6763], ["O", "2a", 0.5704, 0, 0.3655], ["O", "2a", 0.6081, 0, 0.94], ["O", "2a", 0.7398, 0, 0.4317], ["O", "2a", 0.7791, 0, 0.9841], ["O", "2a", 0.8899, 0, 0.6787], ["O", "2a", 0.9431, 0, 0.3055], ["O", "4b", 0.1758, 0.2428, 0.6555], ["O", "4b", 0.331, 0.2674, 0.3357], ["O", "4b", 0.4657, 0.1975, 0.0676]], "relaxed_in": "r²SCAN", "starting_structure": "a calculated one from the Alexandria database"}, "values": {"electronic_permittivity": 4.57, "refractive_index": 2.14, "principal_refractive_indices": [2.106, 2.125, 2.184], "birefringence": 0.078, "reflectance_below_the_gap": 0.132, "electronic_polarisability_Å3_per_formula_unit": 67.9, "electronic_permittivity_tensor": [[4.44, 0, 0.04], [0, 4.52, 0], [0.04, 0, 4.77]], "born_charges_e": [{"site": "Ba1", "mean": 2.99, "tensor": [[3.29, 0, -0.07], [0, 2.4, 0], [0.29, 0, 3.28]]}, {"site": "Ba2", "mean": 3.08, "tensor": [[3.04, 0, 0.37], [0, 3.35, 0], [0.52, 0, 2.84]]}, {"site": "Ba3", "mean": 2.71, "tensor": [[2.63, 0.35, 0.21], [0.12, 3.04, -0.16], [0.23, 0.05, 2.44]]}, {"site": "Ba4", "mean": 2.61, "tensor": [[2.21, -0.03, -0.11], [0.16, 2.86, 0.11], [-0.14, 0.12, 2.75]]}, {"site": "Ba5", "mean": 2.73, "tensor": [[2.86, 0.12, 0.19], [0.06, 2.77, -0.07], [-0.01, -0.02, 2.56]]}, {"site": "Bi1", "mean": 5.02, "tensor": [[4.32, 0, 0.01], [0, 6.21, 0], [-0.01, 0, 4.53]]}, {"site": "Bi2", "mean": 4.12, "tensor": [[3.84, 0, 0.57], [0, 3.4, 0], [-0.21, 0, 5.13]]}, {"site": "Bi3", "mean": 4.86, "tensor": [[4.08, 0, -0.37], [0, 5.54, 0], [0.37, 0, 4.95]]}, {"site": "Bi4", "mean": 5.22, "tensor": [[5.76, 0, 0.34], [0, 4.33, 0], [-0.69, 0, 5.56]]}, {"site": "O1", "mean": -2.38, "tensor": [[-2.71, 0, 0.3], [0, -2.29, 0], [0.3, 0, -2.14]]}, {"site": "O2", "mean": -2.37, "tensor": [[-2.15, 0, -0.3], [0, -2.22, 0], [-0.46, 0, -2.74]]}, {"site": "O3", "mean": -2.43, "tensor": [[-2.02, 0, -0.39], [0, -2.32, 0], [-0.4, 0, -2.95]]}, {"site": "O4", "mean": -2.38, "tensor": [[-2.65, 0, 0.32], [0, -2.44, 0], [0.38, 0, -2.05]]}, {"site": "O5", "mean": -2.2, "tensor": [[-2.02, 0, -0.88], [0, -1.76, 0], [-0.22, 0, -2.82]]}, {"site": "O6", "mean": -2.58, "tensor": [[-1.83, 0, -0.26], [0, -1.8, 0], [-0.88, 0, -4.12]]}, {"site": "O7", "mean": -1.92, "tensor": [[-2.42, 0, 0.09], [0, -1.55, 0], [0.71, 0, -1.8]]}, {"site": "O8", "mean": -2.68, "tensor": [[-3.76, 0, 1.33], [0, -1.82, 0], [1.55, 0, -2.45]]}, {"site": "O9", "mean": -2.69, "tensor": [[-1.97, 0, -0.58], [0, -1.83, 0], [-0.78, 0, -4.27]]}, {"site": "O10", "mean": -2.46, "tensor": [[-2.33, 0, -0.6], [0, -2.13, 0], [-0.31, 0, -2.9]]}, {"site": "O11", "mean": -2.58, "tensor": [[-3.68, 0, 0.22], [0, -2.07, 0], [0.03, 0, -2.0]]}, {"site": "O12", "mean": -2.7, "tensor": [[-1.74, 0.06, -0.04], [0.05, -4.77, 0], [-0.05, 0.05, -1.6]]}, {"site": "O13", "mean": -2.39, "tensor": [[-2.09, 0.3, -0.13], [0.03, -3.04, -0.08], [0.08, 0.16, -2.04]]}, {"site": "O14", "mean": -2.25, "tensor": [[-2.26, 0.74, -0.19], [0.33, -2.37, -0.09], [-0.21, 0.22, -2.13]]}]}, "ground_state": {"method": "r²SCAN", "program": "dft", "energy_above_hull_meV_per_atom": 10, "magnetic_order": "none"}, "notes_on_the_results": {"notes": ["Those differ slightly, which adds to the error of any difference between the runs, and can by itself fail a check.", "The field's k-mesh was a little too coarse. So HSE06's response is corrected by two thirds of the change that r²SCAN shows from that mesh to a converged one, since HSE06's electronic permittivity changed by about that share in our tests. Uncorrected, the mean electronic permittivity is 4.50.", "Where the gap without exact exchange is narrow or closed, as it is here, HSE06's electronic permittivity can be far off. In our test on PbS, as HSE06 relaxed it, it was 24% too low.", "The structure's stability wasn't tested in HSE06. In r²SCAN a vibration at Γ is imaginary, at 63i cm⁻¹."]}, "run_times": {"this_property": ["HSE06 single point (29 atoms, 16 k-points): 76 s on 16 vCPUs (Intel Xeon).", "HSE06 DFPT permittivity and Born charges with their ground state (29 atoms, 16 k-points): 37 min on 32 vCPUs (Intel Xeon).", "r²SCAN DFPT permittivity and Born charges with their ground state (29 atoms, 16 k-points): 1.9 min on 16 vCPUs (AMD EPYC).", "r²SCAN DFPT permittivity and Born charges with their ground state (29 atoms, 48 k-points, further k-points of its own for the field's response): 5.4 min on 16 vCPUs (Intel Xeon).", "Together these used 22 vCPU-hours."]}}